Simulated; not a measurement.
{"formula": "Y2MgNiO6", "space_group": "R-3", "property": "band gap", "method": {"name": "HSE06, without phonons or spin–orbit coupling, but for the values that name the coupling", "program": "dft", "known_error": "In our tests on eight compounds of Cr, Fe, Co or Ni without moments, HSE06's gap was always wider than the measured one, by 0.5 to 2.3 eV, about as much as it lay above plain r²SCAN's."}, "notes": ["If this gap lies between the filled and the empty d levels of Ni, HSE06 may overstate it, since in pyrite it sets such levels over 1 eV farther apart than GW does (Zhang and Jiang, 2021, Front. Chem. 9, 747972).", "HSE06's band edges were sought on its k-mesh, at points where the ground state's bands lie at or near their edges, and where its own levels pointed to a narrower gap. So a place that symmetry doesn't fix is usually taken from those bands, and is only rough.", "Coordinates of k are in the reciprocal axes of the conventional cell."], "structure": {"cell": {"a": 5.397, "c": 12.59}, "sites": [["Y", "6c", 0, 0, 0.2573], ["Mg", "3a", 0, 0, 0], ["Ni", "3b", 0, 0, 0.5], ["O", "18f", 0.0209, 0.4244, 0.2501]], "relaxed_in": "r²SCAN+U (U = 2.4 eV on Ni)", "starting_structure": "a calculated one from the Alexandria database"}, "values": {"band_gap_eV": 2.91, "gap_type": "indirect", "valence_top_at": "Γ", "conduction_bottom_at": "zone-boundary point k = (0, 0.5, 1)", "least_direct_gap_eV": 3.46, "least_direct_gap_at": "near k = (0, 0.33, 0.79)", "band_gap_with_spin_orbit_eV": 2.91}, "ground_state": {"method": "r²SCAN+U", "program": "dft", "energy_above_hull_meV_per_atom": 53, "band_gap_eV": 1.88, "magnetic_order": "none"}, "notes_on_the_results": {"notes": ["Spin–orbit coupling doesn't change the gap in r²SCAN on this structure, and so is taken not to change HSE06's."]}, "run_times": {"this_property": ["HSE06 single point with band energies (10 atoms, 98 k-points, bands at 3 k-points): 18 s on 16 vCPUs (AMD EPYC).", "r²SCAN single point, 2 runs (10 atoms): 5 s (98 k-points) and 11 s (7×7×7 k-mesh) on 4 vCPUs (Intel Xeon).", "r²SCAN single point with band energies, 2 runs (10 atoms, 98 k-points): 7 s (bands at 10 k-points) and 13 s (bands at 91 k-points) on 4 vCPUs (Intel Xeon).", "r²SCAN+SOC single point with band energies (10 atoms, 98 k-points, with a search for the band edges over many further k-points): 7 s on 16 vCPUs (AMD EPYC).", "Together these used 9.1 vCPU-minutes.", "Of these, the runs added for a hybrid functional (methods run: HSE06) used 4.8 vCPU-minutes.", "Of these, the runs added for a study of the band edges with spin–orbit coupling (methods run: r²SCAN, r²SCAN+SOC) used 4.3 vCPU-minutes.", "A calculation may also rest on runs that weren't added for it."]}}